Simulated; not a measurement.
{"formula": "Ba2YCu4O8", "space_group": "Cmmm", "property": "relaxed structure and ground state", "method": {"name": "r²SCAN", "program": "dft", "in_general": "The crystal is relaxed with density functional theory in a plane-wave PAW code, using r²SCAN, a meta-GGA functional, with spin. DFT starts from a learned potential's guess (PET-MAD or PET-OMat) where that lies near the starting structure, and from the starting structure too where the guess goes far. A few collinear magnetic orders are tried wherever a moment survives, and the relaxation keeps the starting symmetry unless such an order lowers it. All this is at 0 K, for perfectly ordered crystals, without zero-point energy, spin–orbit coupling, a Hubbard U or long-range dispersion forces.", "caveats": ["The ground state's runs didn't search the filling of the open d or f shell, so a state of lower energy, perhaps with a gap, may have been missed."]}, "structure": {"cell": {"a": 3.854, "b": 27.102, "c": 3.857}, "sites": [["Ba", "4i", 0, 0.1352, 0], ["Y", "2a", 0, 0, 0], ["Cu", "4j", 0, 0.2872, 0.5], ["Cu", "4j", 0, 0.4389, 0.5], ["O", "4i", 0, 0.4472, 0], ["O", "4j", 0, 0.0525, 0.5], ["O", "4j", 0, 0.2182, 0.5], ["O", "4j", 0, 0.3543, 0.5]], "relaxed_in": "r²SCAN", "starting_structure": "a measured one from the Crystallography Open Database", "before_relaxation": {"space_group": "Cmmm", "cell": {"a": 3.871, "b": 27.231, "c": 3.84}, "sites": [["Ba", "4i", 0, 0.135, 0], ["Y", "2a", 0, 0, 0], ["Cu", "4j", 0, 0.287, 0.5], ["Cu", "4j", 0, 0.4386, 0.5], ["O", "4i", 0, 0.4475, 0], ["O", "4j", 0, 0.0521, 0.5], ["O", "4j", 0, 0.2182, 0.5], ["O", "4j", 0, 0.3544, 0.5]]}}, "values": {"volume_Å3_per_atom": 13.43, "density_g_per_cm3": 6.15, "formation_energy_eV_per_atom": -1.898, "cohesive_energy_eV_per_atom": 5.0, "band_gap_eV": 0.0, "magnetic_order": "antiferromagnetic", "net_spin_moment_μB_per_formula_unit": 0.0, "largest_atomic_spin_moment_μB": 0.47}, "measured": ["Measured at 295 K: a = 3.871 Å, b = 27.231 Å and c = 3.840 Å (Lightfoot et al., Acta Crystallographica C, 1991; COD 1000031). The relaxed volume is 0.5% smaller. In the measured cell, the relaxed fractional coordinates put every atom within 0.02 Å of its measured place."], "notes_on_the_results": {"notes": ["Relaxed Ba₂YCu₄O₈: space group Cmmm, 15 atoms in the primitive cell, 13.43 Å³ per atom, 6.15 g/cm³", "Neighbours: Ba has 10 O (4 at 2.74, 2 at 2.95 and 4 at 2.96 Å). Y has 8 O at 2.40 Å [YO₈ cube]. Cu1 has 4 O (1 at 1.82, 1 at 1.87 and 2 at 1.93 Å) [CuO₄ square, angles 86 to 94°]. Cu2 has 5 O (4 at 1.94 and 1 at 2.29 Å) [CuO₅ square pyramid]. O1 and O2 have 2 Cu at 1.94 Å (166 to 167° apart), 2 Y at 2.40 Å and 2 Ba at 2.95 to 2.96 Å. O3 has 3 Cu (1 at 1.87 and 2 at 1.93 Å) and 2 Ba at 2.96 Å. O4 has 2 Cu at 1.82 and 2.29 Å (180° apart) and 4 Ba at 2.74 Å. The shortest Cu–Cu distance is 2.79 Å, Y–Cu 3.19 Å, Ba–Cu 3.39 Å, Ba–Y 3.66 Å, Ba–Ba 3.85 Å and Y–Y 3.85 Å.", "Formation energy: −1.898 eV per atom, from bcc Ba (space group Im-3m), hcp Y (space group P6_3/mmc, ferromagnetic in r²SCAN, unlike the real metal; the moments lower it by about 40 meV per atom), fcc Cu (space group Fm-3m) and O₂ molecules.", "Magnetism: antiferromagnetic, with no net moment. Spins are parallel out to 3.31 Å, and opposed in all of the Cu2–Cu2 pairs at 3.86 Å and in all at 5.08 Å. The spins form alternating (111) layers, 2.7 Å apart. The pairs that O bridges at over 140° are Cu–O–Cu at 3.86 Å (166 to 167°), all opposed. The moments within atomic spheres, whose radii are about 0.4 of each atom's shortest bond and so grow with it, are Cu2 ±0.47 μB.", "This is the lowest state found from ten collinear starts. On the structure relaxed from parallel spins, rougher runs with fewer k-points give the states these energies in meV per magnetic atom, by the share of Cu2–Cu2 pairs that are opposed: this order (none at 3.31 Å and all at 3.85 Å), −38; parallel (0.2 μB on Cu), 0; all at 3.31 Å and none at 3.85 Å (0.2 μB on Cu), +0.5; no moments, +3.7. With each relaxed and with the full k-points, this state lies 40 meV per magnetic atom below parallel spins. The atoms that count as magnetic here are half of the Cu.", "Band gap (r²SCAN): none, so it is a metal. The density of states at the Fermi level, averaged over about 0.1 eV, is 0.15 per eV per atom."]}, "run_times": {"this_calculation": ["r²SCAN single point, 9 runs (15 atoms): from 17 s (120 k-points, spin-polarised, light settings) to 45 s (112 k-points, spin-polarised, light settings) on 4 vCPUs, summing to 4.2 min.", "r²SCAN single point, 11 runs (spin-polarised): from 9 s (15 atoms, 196 k-points, light settings) to 63 s (30 atoms, 242 k-points) on 16 vCPUs, summing to 5.5 min.", "r²SCAN relaxation, 3 runs (spin-polarised): from 14 s (15 atoms, 196 k-points, 5 steps) to 85 s (30 atoms, 242 k-points, 4 steps) on 16 vCPUs (AMD EPYC), summing to 2.0 min.", "r²SCAN single point (30 atoms, 60 k-points, spin-polarised, light settings): 2.4 min on 16 vCPUs (Intel Xeon).", "r²SCAN single point with band energies (30 atoms, 242 k-points, bands at 164 k-points, spin-polarised): 1.7 min on 16 vCPUs (AMD EPYC).", "Together these used 3.4 vCPU-hours."]}}